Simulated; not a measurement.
{"title": "On amorphous Al₂O₃ with 7.2 F per nm², one Al atom takes 1 py", "sort": "ligand addition", "process": "A model of a step in thermal atomic layer etching. Materials and reagents are varied systematically, so this pair needn't be a known or workable etch.", "surface": "amorphous Al₂O₃ with 7.2 F per nm². The reacting atom is one of the top Al atoms, chosen for its bonds to F. It starts with 2 O and 2 F as neighbours, of which 1 F is terminal.", "notation": "Each energy is that of its equation's right side less the left, so it's negative where energy is released. What isn't in square brackets is a gas. py is pyridine.", "series": [{"series": "On fluorides and fluorinated surfaces, a metal atom takes 1 py", "what_changes": "the surface", "here": "amorphous Al₂O₃ with 7.2 F per nm²"}, {"series": "On surfaces of Al₂O₃ that end in a halide, a metal atom takes 1 py", "what_changes": "the face or the site", "here": "amorphous Al₂O₃ with 7.2 F per nm²"}, {"series": "On amorphous Al₂O₃ with 7.2 F per nm², one Al atom takes 1 of a neutral base", "what_changes": "the ligand", "here": "py"}, {"series": "On amorphous Al₂O₃ with 7.2 F per nm², one Al atom takes one py after another", "what_changes": "their number", "here": 1}], "method": {"slab": "The slab was cut from a glass that the learned potential PET-MAD-S 1.6 quenched from the melt, and that r²SCAN+rVV10 relaxed to zero stress. Its lower part is held, and carries three split water molecules. That potential placed the water, and annealed the slab, and r²SCAN+rVV10 then chose among several forms. The top's F atoms took the places of the hydroxyls from four split water molecules. A search with that potential then led to a lower form of its top, which DFT confirmed and relaxed. For this record DFT relaxed all but the 52 held atoms of the slab's 103 (Al₃₆H₆O₅₃F₈), in a periodic cell of 10.36 by 10.70 Å at 90° (1.11 nm²) that is 30 Å high.", "dft": "Plane-wave PAW DFT in our DFT code, with a cutoff of 570 eV (around which the plane waves fade out), the Γ point alone, Gaussian smearing of 0.02 eV and a dipole correction. Each gas is one molecule in a box, at the same cutoff. Structures were converged on r²SCAN+rVV10's own forces, to 0.03 eV/Å unless a doubt says otherwise, by our optimiser, in which a learned potential only chooses the next point. Each energy is then a single point with a search for lower electronic states, magnetic ones included. The values in HSE06-D3(BJ), rev-vdW-DF2, RPBE and ωB97M-V are such single points on r²SCAN+rVV10's structures, and not those methods' own minima or saddles. RPBE has no dispersion term, so can put a state that dispersion binds, as it does a large adsorbed molecule, far too high.", "search": "Each changed surface was searched with the potential PET-MAD-S 1.6, learned from r²SCAN without spin, with D3(BJ) added, in 192 to 576 relaxations from random starts, short hot dynamics, ligands placed anew and hops of anions. Only forms in which every ligand is whole and bonded to the reacting atom, and no other metal atom has moved by over 1.6 Å, were counted. Those counts include a deeper search, from new starts and with more moves of anions, for the surface without its Al atom and 3 F. Molecules' shapes and spins were searched with the learned potential OrbMol-v2. DFT relaxed the lowest one or few of each, and its own lowest is given. A lower form may exist."}, "known_errors": ["This sort of step hasn't been checked against measurements on surfaces.", "A search with twice the effort and another seed led DFT to a form of one of the changed surfaces over 0.1 eV lower in 11 of 46 repeated cases (by up to 1.33 eV). Those repeats were made without any deeper search. On halides, slabs with 1.5 to 2.1 times the atoms changed 12 cases' energies by 0.076 eV on average (2.1% of their mean size), and by at most 0.22. VASP, on the same structures and where it found the same total moments, changed 26 cases' energies by 0.035 eV on average (1.3% of their mean size), and by at most 0.18. A finer k-mesh changed 24 cases' energies by 0.007 eV on average (0.2% of their mean size), and by at most 0.08.", "With two or more ligands on the atom, one search alone can miss a far lower form. ", "Molecules and crystals passed our check of the changes between like cases, against measured or tabulated enthalpies, which include the vibrations that these energies lack. r²SCAN+rVV10's mean errors, with their shares of the enthalpies' mean size, were 0.17 eV (5%) for 19 sublimations of halides, 0.10 eV (9%) for 13 gaseous dimers and adducts, 0.31 eV (33%) for 9 gas reactions that each exchange two to four F for Cl (half of it from InF₃ alone) and 0.33 eV (35%) for 4 reactions that form gaseous acetylacetonates. In the first two groups its values mostly lie above the enthalpies. On r²SCAN+rVV10's structures the four shares were 4, 8, 50 and 52% in HSE06-D3(BJ); 11, 10, 39 and 46% in rev-vdW-DF2; 43, 42, 41 and 53% in RPBE; 4, 5, 35 and 24% in ωB97M-V.", "Energies are electronic ones, extrapolated to no smearing, with no zero-point, thermal or entropy terms and no spin–orbit coupling. They hold for this slab and coverage, and the slab's size wasn't varied for this case.", "These are differences between minima. No barrier was calculated, nor any decomposition of the ligands, and each gas is the one written molecule, though some would condense or form larger ones."], "doubts": ["This is one patch of 1.1 nm² of one glass, whose sites differ from each other and from other patches'."], "values": [{"quantity": "energy to take up the last ligand", "definition": "[the starting surface] + pyridine → [the surface with 1 py on its Al atom]", "eV": {"r²SCAN+rVV10": -1.94, "HSE06-D3(BJ)": -1.95, "rev-vdW-DF2": -1.79, "RPBE": -0.96, "ωB97M-V": -1.95}, "agreement": "The 4 methods with dispersion agree on the sign, and span 0.16 eV, or 8% of r²SCAN+rVV10's value. RPBE, without dispersion, has the same sign as r²SCAN+rVV10."}, {"quantity": "energy for the atom to leave with its ligands", "definition": "[the surface with 1 py on its Al atom] → [the surface without its Al atom and 3 F] + AlF₃(py)", "eV": {"r²SCAN+rVV10": 3.26, "HSE06-D3(BJ)": 3.22, "rev-vdW-DF2": 2.71, "RPBE": 1.18, "ωB97M-V": 3.18}, "agreement": "The 4 methods with dispersion agree on the sign, and span 0.55 eV, or 17% of r²SCAN+rVV10's value. RPBE, without dispersion, has the same sign as r²SCAN+rVV10."}, {"quantity": "energy for the atom to leave as its plain halide", "definition": "[the starting surface] → [the surface without its Al atom and 3 F] + AlF₃", "eV": {"r²SCAN+rVV10": 3.32, "HSE06-D3(BJ)": 3.21, "rev-vdW-DF2": 2.76, "RPBE": 1.75, "ωB97M-V": 3.16}, "agreement": "The 4 methods with dispersion agree on the sign, and span 0.56 eV, or 17% of r²SCAN+rVV10's value. RPBE, without dispersion, has the same sign as r²SCAN+rVV10."}, {"quantity": "energy of the whole removal from this site", "definition": "[the starting surface] + pyridine → [the surface without its Al atom and 3 F] + AlF₃(py)", "eV": {"r²SCAN+rVV10": 1.32, "HSE06-D3(BJ)": 1.28, "rev-vdW-DF2": 0.92, "RPBE": 0.22, "ωB97M-V": 1.23}, "agreement": "The 4 methods with dispersion agree on the sign, and span 0.40 eV, or 30% of r²SCAN+rVV10's value. RPBE, without dispersion, has the same sign as r²SCAN+rVV10."}], "notes": ["With 1 py, 1 of the surface's own F has gone to a new site, and that state's energy includes this, on which the methods can differ much."], "states": {"about": "All of these are r²SCAN+rVV10's, unless a key names another method. An atom's number is its place in the cell, and a bonded neighbour is any atom within about 1.3 times the sum of the covalent radii. A slab's gap and edges are those of the whole thin slab at its k-points, surface states and underside included, so they aren't the material's own. Where a molecule has no bound empty level, its LUMO is a state of its box. The dipole is the whole cell's, and is positive where its positive end is on top. Numbers differ from state to state. Positions are those of the reacting atom, its ligands and their bonded neighbours, or of the atoms around a vacancy, with the vacuum along +z.", "each": [{"state": "the starting surface", "formula": "Al₃₆H₆O₅₃F₈", "bonded_neighbours_Å": {"Al84": "F101 1.64, F100 1.75, O86 1.78, O87 1.80"}, "bonds_that_tie_it_to_the_surface_Å": {"Al84": [1.75, 1.78, 1.8]}, "bader_charges_e": {"Al84": 2.6}, "gap_eV": {"r²SCAN+rVV10": 4.63, "HSE06-D3(BJ)": 5.66}, "band_edges_from_the_vacuum_eV": {"r²SCAN+rVV10": {"highest_filled": -8.27, "lowest_empty": -3.63}, "HSE06-D3(BJ)": {"highest_filled": -9.13, "lowest_empty": -3.47}}, "dipole_e_Å": -1.2, "positions_Å": "Al84 7.92 0.13 15.73; O86 7.71 1.89 15.75; O87 6.61 -0.63 14.77; F100 9.49 0.29 14.96; F101 8.12 -0.68 17.14"}, {"state": "the surface with 1 py on its Al atom", "formula": "Al₃₆C₅H₁₁NO₅₃F₈", "other_starts_relaxed_by_dft_lie_higher_by_eV": [0.45, 0.52], "bonded_neighbours_Å": {"Al84": "F100 1.80, O86 1.83, O87 1.84, O70 1.95, N104 1.95"}, "bonds_that_tie_it_to_the_surface_Å": {"Al84": [1.8, 1.83, 1.84, 1.95]}, "ligands'_bonds_to_metal_atoms_Å": ["py: N104–Al84 1.95"], "rise_from_its_starting_place_Å": -0.49, "bader_charges_e": {"Al84": 2.59, "N104": -1.5, "sum over the ligands": 0.07}, "gap_eV": {"r²SCAN+rVV10": 4.16, "HSE06-D3(BJ)": 5.41}, "band_edges_from_the_vacuum_eV": {"r²SCAN+rVV10": {"highest_filled": -6.9, "lowest_empty": -2.74}, "HSE06-D3(BJ)": {"highest_filled": -7.77, "lowest_empty": -2.35}}, "dipole_e_Å": -0.37, "positions_Å": "O70 8.69 -1.48 14.01; Al84 8.12 -0.09 15.25; O86 7.76 1.70 15.44; O87 6.45 -0.70 14.76; F100 9.84 0.44 15.31; N104 8.17 -0.98 16.98; C105 9.34 -1.21 17.61; C106 9.41 -1.92 18.78; C107 8.24 -2.43 19.33; C108 7.03 -2.19 18.70; C109 7.03 -1.47 17.52; H110 10.22 -0.79 17.14; H111 10.37 -2.09 19.25; H112 8.27 -3.02 20.24; H113 6.10 -2.58 19.07; H114 6.12 -1.28 16.97"}, {"state": "pyridine", "formula": "C₅H₅N", "bader_charges_e": {"N1": -1.24}}, {"state": "the surface without its Al atom and 3 F", "formula": "Al₃₅H₆O₅₃F₅", "other_starts_relaxed_by_dft_lie_higher_by_eV": [0.28, 0.71], "bonded_neighbours_Å": {"O84": "Al82 1.69, Al75 1.70", "Al82": "O74 1.68, O84 1.69, O53 1.78, O85 1.92", "Al72": "O74 1.68, O78 1.76, O70 1.80, O59 1.88", "O85": "Al60 1.76, Al51 1.79, Al82 1.92", "Al63": "O77 1.72, O52 1.79, O66 1.80, O48 1.81", "Al60": "O67 1.76, O85 1.76, O47 1.77, O48 1.79", "Al62": "O80 1.75, O67 1.79, O53 1.79, O69 1.83", "Al51": "O85 1.79, O38 1.80, O64 1.82, O59 1.85"}, "gap_eV": {"r²SCAN+rVV10": 4.07, "HSE06-D3(BJ)": 5.1}, "dipole_e_Å": -1.22, "positions_Å": "Al51 5.98 -0.50 11.75; Al60 8.16 1.92 12.06; Al62 6.11 3.45 13.72; Al63 11.06 1.40 13.57; Al72 7.09 -2.19 13.90; Al82 6.81 0.66 14.44; O84 8.17 1.27 15.23; O85 7.17 0.56 12.56"}, {"state": "AlF₃(py)", "formula": "AlC₅H₅NF₃", "bonded_neighbours_Å": {"Al1": "F3 1.66, F2 1.66, F4 1.66, N5 1.96"}, "bader_charges_e": {"Al1": 2.6, "F2": -0.88, "F3": -0.89, "F4": -0.88, "N5": -1.46}, "homo_lumo_gap_eV": {"r²SCAN+rVV10": 4.94, "HSE06-D3(BJ)": 5.73}, "positions_Å": "Al1 7.55 10.68 7.07; F2 8.73 11.15 6.01; F3 6.24 9.94 6.37; F4 7.18 11.69 8.33; N5 8.46 9.22 8.02; C6 9.39 8.49 7.39; C7 10.02 7.43 8.02; C8 9.68 7.12 9.33; C9 8.72 7.89 9.98; C10 8.13 8.94 9.29; H11 9.62 8.78 6.38; H12 10.77 6.86 7.48; H13 10.16 6.30 9.84; H14 8.44 7.69 11.00; H15 7.39 9.58 9.74"}, {"state": "AlF₃", "formula": "AlF₃", "bonded_neighbours_Å": {"Al1": "F4 1.63, F3 1.63, F2 1.63"}, "bader_charges_e": {"Al1": 2.6, "F4": -0.87}}]}, "run_times": ["r²SCAN+rVV10 relaxation in our DFT code, with the learned potential PET-MAD choosing the steps, 10 runs (99 to 114 atoms): 31 to 123 s each on 16 vCPUs (AMD EPYC, Intel Xeon, Intel Xeon 6975P-C).", "r²SCAN+rVV10 single point in our DFT code, with a search for lower electronic states, 10 runs (99 to 114 atoms): 38 to 91 s each on 16 vCPUs (AMD EPYC, Intel Xeon).", "search for low forms with the learned potential PET-MAD and D3(BJ), 5 runs (99 to 114 atoms): 2,691 to 3,803 s each on 16 vCPUs (AMD EPYC).", "search for low forms with the learned potential PET-MAD and D3(BJ) (103 atoms): 2,153 s on 32 vCPUs (Intel Xeon).", "rev-vdW-DF2 single point in our DFT code, with a search for lower electronic states, 4 runs (99 to 114 atoms): 43 to 75 s each on 16 vCPUs (AMD EPYC, Intel Xeon).", "RPBE single point in our DFT code, with a search for lower electronic states, 4 runs (99 to 114 atoms): 21 to 43 s each on 16 vCPUs (AMD EPYC, Intel Xeon).", "HSE06-D3(BJ) single point in our DFT code, with a search for lower electronic states, 2 runs (99 to 103 atoms): 13 to 14 s each on one H200.", "ωB97M-V single point in our DFT code, with a search for lower electronic states, 2 runs (99 to 103 atoms): 22 to 26 s each on one H200.", "HSE06-D3(BJ) single point in our DFT code, with a search for lower electronic states, 2 runs (99 to 114 atoms): 185 to 328 s each on 16 vCPUs (AMD EPYC, Intel Xeon).", "ωB97M-V single point in our DFT code, with a search for lower electronic states, 2 runs (99 to 114 atoms): 531 to 560 s each on 16 vCPUs (Intel Xeon).", "search for a molecule's low forms with the learned potential OrbMol-v2, 3 runs (4 to 15 atoms): 21 to 45 s each on 8 vCPUs (AMD EPYC, Intel Xeon).", "r²SCAN+rVV10 relaxation of a molecule in our DFT code, with the learned potential OrbMol-v2 choosing the steps, 3 runs (4 to 15 atoms): 13 to 208 s each on 16 vCPUs (AMD EPYC).", "r²SCAN+rVV10 single point of a molecule in our DFT code, with a search for lower electronic states, 3 runs (4 to 15 atoms): 29 to 162 s each on 8 vCPUs (AMD EPYC).", "rev-vdW-DF2 single point of a molecule in our DFT code, with a search for lower electronic states, 3 runs (4 to 15 atoms): 18 to 45 s each on 8 vCPUs (AMD EPYC).", "RPBE single point of a molecule in our DFT code, with a search for lower electronic states, 3 runs (4 to 15 atoms): 10 to 27 s each on 8 vCPUs (AMD EPYC).", "HSE06-D3(BJ) single point of a molecule in our DFT code, with a search for lower electronic states, 2 runs (4 to 11 atoms): 20 to 37 s each on 8 vCPUs (AMD EPYC).", "ωB97M-V single point of a molecule in our DFT code, with a search for lower electronic states, 2 runs (4 to 11 atoms): 63 to 92 s each on 8 vCPUs (AMD EPYC).", "HSE06-D3(BJ) single point of a molecule in our DFT code, with a search for lower electronic states (15 atoms): 14 s on one H100.", "ωB97M-V single point of a molecule in our DFT code, with a search for lower electronic states (15 atoms): 16 s on one H200."]}